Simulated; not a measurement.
{"formula": "MgAl6O10", "space_group": "Cm", "property": "band gap", "method": {"name": "HSE06, without phonons or spin–orbit coupling, but for the values that name the coupling", "program": "dft", "known_error": "In our tests on crystals other than halides to which it gave 4 to 6 eV, HSE06 missed 14 measured band gaps by 0.4 eV on average, nearly always too narrow, and 28 edges of absorption by as much, either way."}, "notes": ["Whether the gap is direct is left open, since the calculated cell is nearly 5 copies of a smaller one, whose bands it folds together."], "caution": "The crystal's structure or ground state is in some doubt; see the notes after the results.", "values": {"band_gap_eV": 4.7, "gap_type": null, "least_direct_gap_eV": null, "band_gap_with_spin_orbit_eV": 4.7}, "structure": {"cell": {"a": 9.711, "b": 5.671, "c": 23.301, "beta": 98.27}, "sites": [["Mg", "2a", 0.0003, 0, 0.0002], ["Mg", "2a", 0.0597, 0, 0.1562], ["Mg", "2a", 0.203, 0, 0.6025], ["Mg", "2a", 0.4093, 0, 0.2078], ["Al", "2a", 0.1501, 0, 0.3896], ["Al", "2a", 0.2662, 0, 0.7605], ["Al", "2a", 0.3224, 0, 0.9799], ["Al", "2a", 0.4691, 0, 0.3631], ["Al", "2a", 0.5254, 0, 0.5814], ["Al", "2a", 0.5301, 0, 0.0809], ["Al", "2a", 0.6046, 0, 0.8087], ["Al", "2a", 0.6632, 0, 0.9556], ["Al", "2a", 0.7327, 0, 0.6826], ["Al", "2a", 0.7343, 0, 0.1817], ["Al", "2a", 0.8079, 0, 0.4099], ["Al", "2a", 0.8667, 0, 0.5574], ["Al", "2a", 0.9365, 0, 0.284], ["Al", "2a", 0.947, 0, 0.788], ["Al", "4b", 0.0868, 0.2491, 0.4841], ["Al", "4b", 0.1871, 0.2521, 0.2838], ["Al", "4b", 0.2828, 0.2477, 0.081], ["Al", "4b", 0.3831, 0.2507, 0.8822], ["Al", "4b", 0.4854, 0.2465, 0.6825], ["O", "2a", 0.0765, 0, 0.7309], ["O", "2a", 0.0914, 0, 0.2434], ["O", "2a", 0.1719, 0, 0.521], ["O", "2a", 0.1966, 0, 0.0357], ["O", "2a", 0.2807, 0, 0.3329], ["O", "2a", 0.2951, 0, 0.8356], ["O", "2a", 0.3792, 0, 0.1255], ["O", "2a", 0.4004, 0, 0.637], ["O", "2a", 0.4758, 0, 0.9313], ["O", "2a", 0.4988, 0, 0.4381], ["O", "2a", 0.583, 0, 0.7291], ["O", "2a", 0.6053, 0, 0.2374], ["O", "2a", 0.6795, 0, 0.5332], ["O", "2a", 0.6831, 0, 0.036], ["O", "2a", 0.7862, 0, 0.3298], ["O", "2a", 0.789, 0, 0.8292], ["O", "2a", 0.8642, 0, 0.1298], ["O", "2a", 0.8873, 0, 0.6384], ["O", "2a", 0.9682, 0, 0.9191], ["O", "2a", 0.9924, 0, 0.4308], ["O", "4b", 0.0169, 0.2523, 0.8275], ["O", "4b", 0.0402, 0.2364, 0.331], ["O", "4b", 0.1274, 0.278, 0.6377], ["O", "4b", 0.1418, 0.2795, 0.1301], ["O", "4b", 0.2202, 0.2525, 0.429], ["O", "4b", 0.2494, 0.2484, 0.9354], ["O", "4b", 0.3284, 0.2783, 0.2374], ["O", "4b", 0.3387, 0.2663, 0.7291], ["O", "4b", 0.4257, 0.2239, 0.0362], ["O", "4b", 0.4527, 0.2489, 0.5371]], "relaxed_in": "r²SCAN", "starting_structure": "a calculated one from the Alexandria database"}, "ground_state": {"method": "r²SCAN", "program": "dft", "energy_above_hull_meV_per_atom": 60, "band_gap_eV": 3.66, "magnetic_order": "none"}, "notes_on_the_results": {"notes": ["Spin–orbit coupling doesn't change the gap in r²SCAN on this structure, and so is taken not to change HSE06's.", "The remaining notes are on the crystal's structure and ground state.", "Another structure of this formula, one from the Materials Project in space group Cm too but with its atoms arranged differently, lies 22 meV per atom below the crystal."]}, "run_times": {"this_property": ["HSE06 single point with band energies (68 atoms, 12 k-points, bands at 2 k-points): 70 s on 16 vCPUs (AMD EPYC).", "r²SCAN+SOC single point with band energies (68 atoms, 16 k-points, with a search for the band edges over many further k-points): 4.2 min on 16 vCPUs (AMD EPYC).", "Together these used 85 vCPU-minutes.", "Of these, the runs added for a study of the band edges with spin–orbit coupling (methods run: r²SCAN+SOC) used 67 vCPU-minutes.", "A calculation may also rest on runs that weren't added for it."]}}